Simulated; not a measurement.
{"formula": "Li3IrO4", "space_group": "C2/m", "property": "magnetic ordering temperature, exchange couplings and magnons", "method": {"name": "r²SCAN fit to collinear orders' energies, with a classical Monte Carlo", "program": "The DFT code and UppASD 6.0.2", "known_error": "On insulators in our tests, it came within a quarter of the measured ordering temperature for 8 of 17, and was mostly too high."}, "notes": ["These values belong to the calculated collinear order, which may well not be the real one, and another order would have others.", "The couplings are from the energies of collinear orders, with the relaxed crystal held. 20 runs were made, in cells of up to 32 atoms. The k-meshes have 32 to 81 points.", "The model leaves out anisotropy, which can hold a collinear order against a small gain.", "The Curie–Weiss temperature is much rougher than an ordering temperature, and can have the wrong sign where couplings compete.", "A coupling's neighbours are the number of such pairs that an atom of its first site has, on average.", "With the same couplings, quantum spins S would have mean-field and Curie–Weiss temperatures (S + 1)/S times as large as these classical ones.", "The values leave out spin–orbit coupling.", "The remaining notes are on the crystal's structure and ground state.", "With spin–orbit coupling a gap in r²SCAN is usually too narrow, so it needn't be nearer the real one than the gap without.", "The magnetic orders were compared without spin–orbit coupling, which is strong on Ir, and can change which is lowest.", "r²SCAN can choose the wrong magnetic order, or give one to a crystal that really has none."], "caution": "Some of these results are doubtful; see the notes after them.", "values": {"neel_temperature_K": null, "mean_field_temperature_K": null, "curie_weiss_temperature_K": -68, "model_keeps_the_order": false, "magnon_bandwidth_meV": null, "mean_spins_with_what_they_induce_μB": {"Ir": 2.0}, "chief_couplings": [{"pair": "Ir–Ir", "distance_Å": 3.06, "neighbours": 2, "spins": "half opposed", "J_meV": -1.51}, {"pair": "Ir–Ir", "distance_Å": 4.99, "neighbours": 2, "spins": "opposed", "J_meV": -1.54}, {"pair": "Ir–Ir", "distance_Å": 5.85, "neighbours": 4, "spins": "half opposed", "J_meV": -0.69}, {"pair": "Ir–Ir", "distance_Å": 6.12, "neighbours": 2, "spins": "opposed", "J_meV": -1.4}, {"pair": "Ir–Ir", "distance_Å": 6.32, "neighbours": 4, "spins": "75% opposed", "J_meV": -1.5}]}, "structure": {"cell": {"a": 9.665, "b": 3.058, "c": 4.986, "beta": 102.65}, "sites": [["Li", "2a", 0, 0, 0], ["Li", "4i", 0.2516, 0, 0.7712], ["Ir", "2d", 0, 0.5, 0.5], ["O", "4i", 0.1128, 0, 0.3917], ["O", "4i", 0.38, 0, 0.1434]], "relaxed_in": "r²SCAN", "starting_structure": "a calculated one from the Open Quantum Materials Database"}, "ground_state": {"method": "r²SCAN", "program": "dft", "energy_above_hull_meV_per_atom": 0, "magnetic_order": "antiferromagnetic"}, "notes_on_the_results": {"notes": ["They are fitted to E = −Σ J e·e over pairs of unit vectors, so a positive J favours parallel spins. There are 7 couplings, out to 6.7 Å, which take in those of longer bonds. Of the couplings, 2 are too small to tell from none, and taken as none. The fit misses the energies by 0.13 meV per spin, where those energies span 13 meV per spin. So large a misfit could hide weak couplings that matter, so the results are rough.", "All of one atom's couplings add up to: Ir +8.87 meV. In such a sum each counts as positive where it favours this order. In the model, parallel spins lie 13 meV per spin above this order, with the structure held.", "Cooled in UppASD, the model ends in a spiral or canted state, 0.69 meV per spin below this order. That gain is 13.5% of the cooled state's energy. In that state the Ir–Ir pairs at 3.06 Å that are opposed in this order have a mean cosine of +0.16, and the Ir–Ir pairs at 6.32 Å that are parallel in this order have a mean cosine of −0.78.", "In a classical Monte Carlo (UppASD) the cooled state orders at 28 K, against 39 K in mean field. Since that state isn't the collinear order that was calculated, neither of its temperatures is given as a value.", "The remaining notes are on the crystal's structure and ground state.", "Without a U, the gap in r²SCAN of a compound with moments on an open d shell can be several times too narrow.", "By the formula's charges, its Ir has four 5d electrons, and in an octahedron spin–orbit coupling usually leaves such an ion with no moment (J = 0). So the real crystal may well have no moments on Ir, and no order of them. In our tests K₂OsBr₆ and Ba₂YIrO₆ kept their moments even with the coupling, though both are really non-magnetic (Warzanowski et al., doi:10.1103/PhysRevB.108.125120, 2023; and Hammerath et al., arXiv:1707.06027, 2017)."]}, "run_times": {"this_property": ["r²SCAN single point, 12 runs (spin-polarised): from 4 s (16 atoms, 72 k-points) to 14 s (32 atoms, 36 k-points) on 16 vCPUs, summing to 91 s.", "r²SCAN single point, 8 runs (16 atoms, spin-polarised): from 12 s (81 k-points) to 16 s (64 k-points) on 4 vCPUs (Intel Xeon), summing to 1.8 min.", "UppASD, classical Heisenberg Monte Carlo temperature scan with the model's ground state (4 spins and 28 couplings per cell, supercells of some thousands of spins): 28 s on 16 vCPUs (AMD EPYC).", "Together these used 39 vCPU-minutes."]}}